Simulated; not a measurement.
{"formula": "SnP2O7", "space_group": "P-1", "property": "dielectric response", "method": {"name": "r²SCAN perturbation theory, at 0 K", "program": "dft", "known_error": "In our tests against measurements, in r²SCAN, electronic permittivities of main-group and closed-shell compounds were typically 4% too high (65 crystals), and static ones under 20 were 4% off (85, mostly measured at room temperature)."}, "notes": ["The indices and the reflectance, at normal incidence, hold well below the gap and above the vibrations, and the polarisability is by Clausius and Mossotti's relation. A single permittivity is a mean over directions, and the single index and the reflectance follow from the mean electronic permittivity. The principal indices are listed lowest first, and the birefringence is their spread.", "Tensors have x along a and y in the plane of a and b, and a Born tensor is that of the atom at its site's listed position, with a row for each direction of the field. An element's sites are numbered in the structure's order.", "The listed frequencies are harmonic, at Γ and transverse, with each degenerate set given once. Stability away from Γ wasn't calculated.", "The values leave out spin–orbit coupling.", "The remaining notes are on the crystal's structure and ground state.", "The gap in r²SCAN is typically 20 to 30% too narrow, by our tests."], "values": {"static_permittivity": 5.74, "electronic_permittivity": 2.59, "ionic_permittivity": 3.15, "refractive_index": 1.61, "principal_refractive_indices": [1.6, 1.607, 1.618], "birefringence": 0.018, "reflectance_below_the_gap": 0.054, "electronic_polarisability_Å3_per_formula_unit": 11.2, "static_permittivity_tensor": [[5.85, 0.19, -0.01], [0.19, 5.8, -0.02], [-0.01, -0.02, 5.57]], "electronic_permittivity_tensor": [[2.61, 0.02, 0.01], [0.02, 2.58, -0.01], [0.01, -0.01, 2.57]], "born_charges_e": [{"site": "Sn", "mean": 4.33, "tensor": [[4.64, 0.29, -0.34], [-0.24, 3.87, -0.23], [0.36, -0.34, 4.48]]}, {"site": "P1", "mean": 3.84, "tensor": [[3.68, -0.22, 0.34], [0.37, 4.12, -0.39], [-0.28, 0.78, 3.73]]}, {"site": "P2", "mean": 3.81, "tensor": [[3.65, -0.29, 0.52], [0.31, 4.13, 0.64], [-0.42, -0.26, 3.64]]}, {"site": "O1", "mean": -1.66, "tensor": [[-2.4, -0.56, 0.36], [-0.78, -1.46, 0.29], [0.33, 0.08, -1.11]]}, {"site": "O2", "mean": -1.71, "tensor": [[-2.06, 0.94, -0.33], [0.85, -1.92, 0.32], [-0.21, 0.36, -1.15]]}, {"site": "O3", "mean": -1.65, "tensor": [[-1.11, -0.07, 0.12], [-0.1, -1.12, 0.09], [0.32, 0.43, -2.72]]}, {"site": "O4", "mean": -1.89, "tensor": [[-0.89, -0.16, -0.08], [-0.26, -3.32, -0.98], [-0.01, -0.99, -1.44]]}, {"site": "O5", "mean": -1.73, "tensor": [[-1.11, 0.02, 0.04], [0.01, -1.07, -0.24], [0.18, -0.45, -3.01]]}, {"site": "O6", "mean": -1.66, "tensor": [[-2.04, 0.74, -0.59], [0.75, -1.61, 0.47], [-0.4, 0.23, -1.33]]}, {"site": "O7", "mean": -1.68, "tensor": [[-2.35, -0.7, -0.04], [-0.91, -1.61, 0.03], [0.12, 0.17, -1.08]]}], "infrared_active_frequencies_cm-1": [147, 179, 181, 192, 227, 230, 270, 292, 340, 346, 376, 383, 413, 457, 472, 558, 578, 606, 639, 725, 984, 1071, 1088, 1093, 1112, 1146, 1253], "permittivity_that_each_adds": [0.29, 0.07, 0.19, 0.27, 0.02, 0.23, 0.45, 0.23, 0.09, 0.02, 0.07, 0.04, 0.04, 0.05, 0.33, 0.03, 0.0, 0.03, 0.02, 0.02, 0.25, 0.01, 0.06, 0.04, 0.18, 0.13, 0.01], "other_optical_frequencies_cm-1": [76, 79, 90, 122, 144, 159, 195, 206, 261, 286, 309, 347, 378, 388, 398, 424, 471, 502, 564, 571, 613, 654, 747, 984, 1069, 1077, 1098, 1124, 1129, 1170], "highest_polar_longitudinal_frequency_cm-1": 1284}, "structure": {"cell": {"a": 5.116, "b": 6.764, "c": 8.415, "alpha": 68.66, "beta": 88.81, "gamma": 88.8}, "sites": [["Sn", "2i", 0.2419, 0.2104, 0.2312], ["P", "2i", 0.2474, 0.1161, 0.6636], ["P", "2i", 0.2768, 0.4512, 0.8127], ["O", "2i", 0.0356, 0.9407, 0.2842], ["O", "2i", 0.0958, 0.6414, 0.7396], ["O", "2i", 0.1765, 0.2867, 0.9781], ["O", "2i", 0.2857, 0.344, 0.6733], ["O", "2i", 0.3099, 0.1494, 0.4804], ["O", "2i", 0.4372, 0.9623, 0.7866], ["O", "2i", 0.4439, 0.4843, 0.1746]], "relaxed_in": "r²SCAN", "starting_structure": "a calculated one from the Materials Project"}, "ground_state": {"method": "r²SCAN", "program": "dft", "energy_above_hull_meV_per_atom": 0, "magnetic_order": "none"}, "notes_on_the_results": {"notes": ["Of the 3.15 that the ions add to the mean permittivity, 0.45 comes from the vibration at 270 cm⁻¹ (kinetic energy 49% O and 43% Sn), 0.33 from that at 472 cm⁻¹ (53% O and 46% P) and 0.29 from that at 147 cm⁻¹ (93% O). The polar vibrations' mean frequency, weighted by what each adds and taken over inverse squares, is 260 cm⁻¹.", "The lowest optical vibration's kinetic energy is 48% O, 40% Sn and 12% P, and the highest one's 65% O and 35% P.", "The structure's symmetry forbids piezoelectricity."]}, "run_times": {"this_property": ["r²SCAN DFPT Γ-point phonons, permittivity and Born charges with their ground state (20 atoms, 45 k-points, further k-points of its own for the field's response): 62 s on 16 vCPUs (Intel Xeon)."]}}